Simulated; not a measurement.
{"material": "amorphous Ta₀.₇Si₀.₃O₁.₇₁N₀.₄₃ on 4H-SiC", "family": "amorphous insulators on GaN and silicon carbide", "design": {"channel": "4H-SiC", "host": "Ta", "guest": "Si", "share": 0.3, "nitrogen": 0.2}, "what": "one periodic stack of amorphous Ta₀.₇Si₀.₃O₁.₇₁N₀.₄₃ and 4H-SiC(0001), with two interfaces", "formula": "Ta21C120H24N15O60Si129", "method": "Quenched from the melt with the learned potential PET-MAD, and partly relaxed in r²SCAN with the channel's inner planes held. The barriers use this stack's line-up, HSE06 edges for the channel, and dielectric-dependent PBE0 edges for the vibrating glass. The channel is two mirrored halves, whose backs are capped with hydrogen and face each other across a gap.", "check_against_measurements": {"summary": "Barriers for holes were compared with 18 photoemission values from three groups, mostly of simple oxides on GaN. A change of insulator within one group's values was 0.63 eV off, against 1.03 eV for predicting no change, but among the metal oxides alone it was hardly better than predicting no change. Barriers for electrons failed the same check (1.6 eV off, no better than no change), and oxynitrides, the interface's own dipole and the other properties are unchecked.", "properties": {"barrier for holes": {"bar": "missed, with an error in a change of 0.63 eV, where 0.5 was allowed and predicting no change gives 1.03", "least_change_taken_as_resolved": "0.65 eV"}}, "failed": {"barrier for electrons": "an error in a change of 1.63 eV, against a bar of 0.50 and 1.60 for predicting no change"}}, "known_limit": "Against 12 measured cases on GaN and SiC, ten of this method's conduction edges were within about 0.8 eV, as often high as low. MgO's was about 3 eV too low, and that of an oxide of Al and Ti 1.5 eV too high. So a change in the barrier for electrons between insulators was no better than predicting none.", "caveats": ["By our own rule, a cell is partly crystallised if its cations' strongest Bragg peak is over half a perfect crystal's. Glassy ones have 0.15 to 0.4 of it, and some lie between.", "The hybrid's gaps of these glasses can miss those of real films by about 2 eV either way. Silica's is 9.9 eV against a measured 8.9 (Afanas'ev and Stesmans, 2000), and MgO's barriers on GaN are 2.3 eV for holes and 0.1 for electrons, against a measured 1.2 and 2.8 (Supardan and colleagues, 2019)."], "quench_ps": 13.8, "partly_crystallised": false, "strongest_bragg_peak_of_the_cations": 0.346, "barriers_ev": {"electrons": -0.136, "holes": 1.881}, "r2scan_gap_at_one_k_point_ev": 2.02, "largest_force_left_ev_angstrom": 1.189, "structure_from_learned_potential": {"lattice_angstrom": [[9.228, 5.328, 0.0], [-9.228, 5.328, 0.0], [0.0, 0.0, 44.991]], "sites_fractional": [["Si", 0.0047, 0.506, 0.6076], ["Si", 0.1702, 0.8352, 0.6086], ["Si", 0.0008, 0.0018, 0.6093], ["Si", 0.1685, 0.3332, 0.6096], ["Si", 0.3346, 0.6678, 0.6086], ["Si", 0.3411, 0.1718, 0.6103], ["Si", 0.5055, 0.5039, 0.6081], ["Si", 0.6766, 0.8431, 0.6107], ["Si", 0.5023, 0.0017, 0.6094], ["Si", 0.6712, 0.3411, 0.6101], ["Si", 0.8353, 0.6712, 0.6089], ["Si", 0.8362, 0.1652, 0.6102], ["C", 0.1701, 0.6694, 0.5937], ["C", 0.3359, 0.0017, 0.5954], ["C", 0.1706, 0.1679, 0.596], ["C", 0.3358, 0.5012, 0.5958], ["C", 0.504, 0.8353, 0.5965], ["C", 0.5052, 0.3377, 0.5945], ["C", 0.6705, 0.6733, 0.595], ["C", 0.8376, 0.0043, 0.594], ["C", 0.6701, 0.1712, 0.5966], ["C", 0.8369, 0.5042, 0.5951], ["C", 0.0032, 0.8355, 0.5957], ["C", 0.0013, 0.3357, 0.596], ["Si", 0.1671, 0.6671, 0.5525], ["Si", 0.3337, 0.0003, 0.5534], ["Si", 0.1673, 0.1668, 0.5537], ["Si", 0.3336, 0.4999, 0.5534], ["Si", 0.501, 0.8337, 0.5537], ["Si", 0.501, 0.3337, 0.5531], ["Si", 0.6675, 0.6684, 0.5533], ["Si", 0.8338, 0.0006, 0.553], ["Si", 0.6672, 0.1677, 0.5538], ["Si", 0.8333, 0.5004, 0.5531], ["Si", 0.0003, 0.8337, 0.5534], ["Si", 0.9999, 0.3332, 0.5535], ["C", 0.1667, 0.5, 0.5393], ["C", 0.3333, 0.8333, 0.5393], ["C", 0.1667, 1.0, 0.5393], ["C", 0.3333, 0.3333, 0.5393], ["C", 0.5, 0.6667, 0.5393], ["C", 0.5, 0.1667, 0.5393], ["C", 0.6667, 0.5, 0.5393], ["C", 0.8333, 0.8333, 0.5393], ["C", 0.6667, 1.0, 0.5393], ["C", 0.8333, 0.3333, 0.5393], ["C", 0.0, 0.6667, 0.5393], ["C", 0.0, 0.1667, 0.5393], ["Si", 0.1667, 0.5, 0.4972], ["Si", 0.3333, 0.8333, 0.4972], ["Si", 0.1667, 1.0, 0.4972], ["Si", 0.3333, 0.3333, 0.4972], ["Si", 0.5, 0.6667, 0.4972], ["Si", 0.5, 0.1667, 0.4972], ["Si", 0.6667, 0.5, 0.4972], ["Si", 0.8333, 0.8333, 0.4972], ["Si", 0.6667, 1.0, 0.4972], ["Si", 0.8333, 0.3333, 0.4972], ["Si", 0.0, 0.6667, 0.4972], ["Si", 0.0, 0.1667, 0.4972], ["C", 0.1667, 0.6667, 0.4832], ["C", 0.3333, 0.0, 0.4832], ["C", 0.1667, 0.1667, 0.4832], ["C", 0.3333, 0.5, 0.4832], ["C", 0.5, 0.8333, 0.4832], ["C", 0.5, 0.3333, 0.4832], ["C", 0.6667, 0.6667, 0.4832], ["C", 0.8333, 0.0, 0.4832], ["C", 0.6667, 0.1667, 0.4832], ["C", 0.8333, 0.5, 0.4832], ["C", 0.0, 0.8333, 0.4832], ["C", 0.0, 0.3333, 0.4832], ["Si", 0.1667, 0.6667, 0.4412], ["Si", 0.3333, 0.0, 0.4412], ["Si", 0.1667, 0.1667, 0.4412], ["Si", 0.3333, 0.5, 0.4412], ["Si", 0.5, 0.8333, 0.4412], ["Si", 0.5, 0.3333, 0.4412], ["Si", 0.6667, 0.6667, 0.4412], ["Si", 0.8333, 0.0, 0.4412], ["Si", 0.6667, 0.1667, 0.4412], ["Si", 0.8333, 0.5, 0.4412], ["Si", 0.0, 0.8333, 0.4412], ["Si", 0.0, 0.3333, 0.4412], ["C", 1.0, 0.5, 0.4273], ["C", 0.1667, 0.8333, 0.4273], ["C", 0.0, 0.0, 0.4273], ["C", 0.1667, 0.3333, 0.4273], ["C", 0.3333, 0.6667, 0.4273], ["C", 0.3333, 0.1667, 0.4273], ["C", 0.5, 0.5, 0.4273], ["C", 0.6667, 0.8333, 0.4273], ["C", 0.5, 1.0, 0.4273], ["C", 0.6667, 0.3333, 0.4273], ["C", 0.8333, 0.6667, 0.4273], ["C", 0.8333, 0.1667, 0.4273], ["Si", 1.0, 0.5, 0.3852], ["Si", 0.1667, 0.8333, 0.3852], ["Si", 0.0, 0.0, 0.3852], ["Si", 0.1667, 0.3333, 0.3852], ["Si", 0.3333, 0.6667, 0.3852], ["Si", 0.3333, 0.1667, 0.3852], ["Si", 0.5, 0.5, 0.3852], ["Si", 0.6667, 0.8333, 0.3852], ["Si", 0.5, 1.0, 0.3852], ["Si", 0.6667, 0.3333, 0.3852], ["Si", 0.8333, 0.6667, 0.3852], ["Si", 0.8333, 0.1667, 0.3852], ["C", 0.1667, 0.6667, 0.3712], ["C", 0.3333, 0.0, 0.3712], ["C", 0.1667, 0.1667, 0.3712], ["C", 0.3333, 0.5, 0.3712], ["C", 0.5, 0.8333, 0.3712], ["C", 0.5, 0.3333, 0.3712], ["C", 0.6667, 0.6667, 0.3712], ["C", 0.8333, 0.0, 0.3712], ["C", 0.6667, 0.1667, 0.3712], ["C", 0.8333, 0.5, 0.3712], ["C", 0.0, 0.8333, 0.3712], ["C", 0.0, 0.3333, 0.3712], ["H", 0.1667, 0.6667, 0.3474], ["H", 0.3333, 0.0, 0.3474], ["H", 0.1667, 0.1667, 0.3474], ["H", 0.3333, 0.5, 0.3474], ["H", 0.5, 0.8333, 0.3474], ["H", 0.5, 0.3333, 0.3474], ["H", 0.6667, 0.6667, 0.3474], ["H", 0.8333, 0.0, 0.3474], ["H", 0.6667, 0.1667, 0.3474], ["H", 0.8333, 0.5, 0.3474], ["H", 0.0, 0.8333, 0.3474], ["H", 0.0, 0.3333, 0.3474], ["Si", 0.998, 0.5002, 0.0003], ["Si", 0.1693, 0.8349, 0.9991], ["Si", 0.9983, 0.0015, 0.0006], ["Si", 0.1702, 0.3351, 0.9987], ["Si", 0.3328, 0.664, 0.9977], ["Si", 0.3263, 0.1625, 0.0006], ["Si", 0.4979, 0.4983, 0.0026], ["Si", 0.6648, 0.8379, 0.0], ["Si", 0.4988, 0.0052, 0.0015], ["Si", 0.6641, 0.3361, 0.0018], ["Si", 0.829, 0.6695, 0.9986], ["Si", 0.8309, 0.1681, 0.9994], ["C", 0.1665, 0.6669, 0.0127], ["C", 0.3316, 0.0009, 0.0147], ["C", 0.1642, 0.1669, 0.0146], ["C", 0.3315, 0.4999, 0.0147], ["C", 0.4976, 0.8354, 0.0131], ["C", 0.4953, 0.3292, 0.0145], ["C", 0.664, 0.6699, 0.0141], ["C", 0.8319, 0.0017, 0.0137], ["C", 0.6668, 0.1696, 0.0148], ["C", 0.8319, 0.5035, 0.014], ["C", 0.0004, 0.8343, 0.0127], ["C", 0.0003, 0.3332, 0.013], ["Si", 0.1668, 0.6667, 0.0553], ["Si", 0.3328, 0.0001, 0.0563], ["Si", 0.1664, 0.167, 0.0562], ["Si", 0.3324, 0.5, 0.056], ["Si", 0.4993, 0.833, 0.0556], ["Si", 0.4987, 0.332, 0.0564], ["Si", 0.6664, 0.6678, 0.056], ["Si", 0.8332, 0.0004, 0.0559], ["Si", 0.6671, 0.1673, 0.0564], ["Si", 0.8334, 0.5011, 0.0559], ["Si", 0.0002, 0.8333, 0.0554], ["Si", 0.0004, 0.3331, 0.0554], ["C", 0.1667, 0.5, 0.0698], ["C", 0.3333, 0.8333, 0.0698], ["C", 0.1667, 1.0, 0.0698], ["C", 0.3333, 0.3333, 0.0698], ["C", 0.5, 0.6667, 0.0698], ["C", 0.5, 0.1667, 0.0698], ["C", 0.6667, 0.5, 0.0698], ["C", 0.8333, 0.8333, 0.0698], ["C", 0.6667, 1.0, 0.0698], ["C", 0.8333, 0.3333, 0.0698], ["C", 0.0, 0.6667, 0.0698], ["C", 0.0, 0.1667, 0.0698], ["Si", 0.1667, 0.5, 0.1119], ["Si", 0.3333, 0.8333, 0.1119], ["Si", 0.1667, 1.0, 0.1119], ["Si", 0.3333, 0.3333, 0.1119], ["Si", 0.5, 0.6667, 0.1119], ["Si", 0.5, 0.1667, 0.1119], ["Si", 0.6667, 0.5, 0.1119], ["Si", 0.8333, 0.8333, 0.1119], ["Si", 0.6667, 1.0, 0.1119], ["Si", 0.8333, 0.3333, 0.1119], ["Si", 0.0, 0.6667, 0.1119], ["Si", 0.0, 0.1667, 0.1119], ["C", 0.1667, 0.6667, 0.1259], ["C", 0.3333, 0.0, 0.1259], ["C", 0.1667, 0.1667, 0.1259], ["C", 0.3333, 0.5, 0.1259], ["C", 0.5, 0.8333, 0.1259], ["C", 0.5, 0.3333, 0.1259], ["C", 0.6667, 0.6667, 0.1259], ["C", 0.8333, 0.0, 0.1259], ["C", 0.6667, 0.1667, 0.1259], ["C", 0.8333, 0.5, 0.1259], ["C", 0.0, 0.8333, 0.1259], ["C", 0.0, 0.3333, 0.1259], ["Si", 0.1667, 0.6667, 0.1679], ["Si", 0.3333, 0.0, 0.1679], ["Si", 0.1667, 0.1667, 0.1679], ["Si", 0.3333, 0.5, 0.1679], ["Si", 0.5, 0.8333, 0.1679], ["Si", 0.5, 0.3333, 0.1679], ["Si", 0.6667, 0.6667, 0.1679], ["Si", 0.8333, 0.0, 0.1679], ["Si", 0.6667, 0.1667, 0.1679], ["Si", 0.8333, 0.5, 0.1679], ["Si", 0.0, 0.8333, 0.1679], ["Si", 0.0, 0.3333, 0.1679], ["C", 1.0, 0.5, 0.1818], ["C", 0.1667, 0.8333, 0.1818], ["C", 0.0, 0.0, 0.1818], ["C", 0.1667, 0.3333, 0.1818], ["C", 0.3333, 0.6667, 0.1818], ["C", 0.3333, 0.1667, 0.1818], ["C", 0.5, 0.5, 0.1818], ["C", 0.6667, 0.8333, 0.1818], ["C", 0.5, 1.0, 0.1818], ["C", 0.6667, 0.3333, 0.1818], ["C", 0.8333, 0.6667, 0.1818], ["C", 0.8333, 0.1667, 0.1818], ["Si", 1.0, 0.5, 0.2239], ["Si", 0.1667, 0.8333, 0.2239], ["Si", 0.0, 0.0, 0.2239], ["Si", 0.1667, 0.3333, 0.2239], ["Si", 0.3333, 0.6667, 0.2239], ["Si", 0.3333, 0.1667, 0.2239], ["Si", 0.5, 0.5, 0.2239], ["Si", 0.6667, 0.8333, 0.2239], ["Si", 0.5, 1.0, 0.2239], ["Si", 0.6667, 0.3333, 0.2239], ["Si", 0.8333, 0.6667, 0.2239], ["Si", 0.8333, 0.1667, 0.2239], ["C", 0.1667, 0.6667, 0.2379], ["C", 0.3333, 0.0, 0.2379], ["C", 0.1667, 0.1667, 0.2379], ["C", 0.3333, 0.5, 0.2379], ["C", 0.5, 0.8333, 0.2379], ["C", 0.5, 0.3333, 0.2379], ["C", 0.6667, 0.6667, 0.2379], ["C", 0.8333, 0.0, 0.2379], ["C", 0.6667, 0.1667, 0.2379], ["C", 0.8333, 0.5, 0.2379], ["C", 0.0, 0.8333, 0.2379], ["C", 0.0, 0.3333, 0.2379], ["H", 0.1667, 0.6667, 0.2617], ["H", 0.3333, 0.0, 0.2617], ["H", 0.1667, 0.1667, 0.2617], ["H", 0.3333, 0.5, 0.2617], ["H", 0.5, 0.8333, 0.2617], ["H", 0.5, 0.3333, 0.2617], ["H", 0.6667, 0.6667, 0.2617], ["H", 0.8333, 0.0, 0.2617], ["H", 0.6667, 0.1667, 0.2617], ["H", 0.8333, 0.5, 0.2617], ["H", 0.0, 0.8333, 0.2617], ["H", 0.0, 0.3333, 0.2617], ["O", 0.2012, 0.698, 0.6943], ["Ta", 0.8025, 0.0532, 0.8624], ["Ta", 0.3223, 0.2471, 0.8853], ["O", 0.6675, 0.3439, 0.9649], ["Ta", 0.103, 0.6701, 0.829], ["O", 0.7033, 0.8719, 0.6464], ["O", 0.3327, 0.4667, 0.7885], ["O", 0.0014, 0.7626, 0.8493], ["N", 0.7997, 0.8951, 0.7002], ["Ta", 0.8124, 0.3397, 0.9423], ["N", 0.2153, 0.0793, 0.8578], ["O", 0.5708, 0.6466, 0.9206], ["N", 0.684, 0.3657, 0.6502], ["O", 0.7584, 0.3982, 0.8516], ["O", 0.1915, 0.3097, 0.8502], ["Ta", 0.74, 0.7438, 0.7288], ["O", 0.0327, 0.9598, 0.8025], ["Ta", 0.8627, 0.371, 0.6794], ["O", 0.9385, 0.9991, 0.8574], ["O", 0.845, 0.1715, 0.7536], ["O", 0.4045, 0.0932, 0.7053], ["Ta", 0.1548, 0.4303, 0.7742], ["O", 0.8727, 0.4401, 0.9058], ["Ta", 0.0536, 0.8671, 0.769], ["O", 0.3229, 0.2216, 0.7997], ["O", 0.8408, 0.1516, 0.6466], ["O", 0.6752, 0.8665, 0.9626], ["O", 0.5105, 0.0089, 0.6461], ["O", 0.395, 0.6106, 0.7099], ["Si", 0.8554, 0.9992, 0.6661], ["O", 0.0433, 0.5535, 0.8645], ["Ta", 0.0519, 0.9024, 0.8774], ["O", 0.8172, 0.6571, 0.6454], ["O", 0.535, 0.1523, 0.8313], ["O", 0.0406, 0.708, 0.792], ["O", 0.5088, 0.8884, 0.7944], ["Si", 0.5977, 0.3257, 0.8374], ["O", 0.007, 0.021, 0.9637], ["O", 0.164, 0.3299, 0.6453], ["N", 0.2887, 0.8202, 0.8374], ["O", 0.8907, 0.8134, 0.9027], ["Ta", 0.6464, 0.0156, 0.9336], ["Si", 0.0651, 0.3388, 0.8354], ["N", 0.7598, 0.8957, 0.7588], ["Ta", 0.3269, 0.9756, 0.932], ["O", 0.59, 0.9318, 0.8613], ["Ta", 0.9361, 0.0773, 0.7311], ["Ta", 0.7565, 0.774, 0.9338], ["O", 0.4949, 0.4795, 0.9668], ["O", 0.4135, 0.8447, 0.7301], ["O", 0.3215, 0.4068, 0.9034], ["O", 0.5884, 0.112, 0.7625], ["Ta", 0.5147, 0.1609, 0.6686], ["O", 0.4285, 0.3052, 0.7434], ["Ta", 0.4772, 0.4154, 0.7782], ["Si", 0.891, 0.4116, 0.8714], ["N", 0.1918, 0.3253, 0.9605], ["Ta", 0.4223, 0.0165, 0.7408], ["N", 0.0929, 0.4825, 0.8133], ["Si", 0.297, 0.6777, 0.7198], ["Si", 0.6722, 0.5256, 0.6608], ["O", 0.1701, 0.8131, 0.645], ["Ta", 0.481, 0.9519, 0.8309], ["O", 0.4014, 0.1588, 0.9103], ["O", 0.6835, 0.1804, 0.9132], ["O", 0.0199, 0.5301, 0.6451], ["O", 0.1977, 0.8526, 0.9631], ["N", 0.638, 0.5553, 0.6965], ["O", 0.8729, 0.5139, 0.6995], ["O", 0.1797, 0.8788, 0.9037], ["N", 0.811, 0.6859, 0.9617], ["N", 0.3781, 0.1788, 0.6468], ["Ta", 0.1597, 0.1406, 0.8218], ["O", 0.9809, 0.9912, 0.6451], ["O", 0.1419, 0.1235, 0.9134], ["O", 0.7611, 0.9767, 0.9057], ["O", 0.1048, 0.2853, 0.7471], ["O", 0.7676, 0.0544, 0.8188], ["O", 0.3085, 0.662, 0.6449], ["O", 0.2775, 0.337, 0.6954], ["O", 0.9016, 0.736, 0.7433], ["Ta", 0.7098, 0.021, 0.7781], ["N", 0.984, 0.1399, 0.6904], ["N", 0.8067, 0.168, 0.9611], ["O", 0.4487, 0.9114, 0.9168], ["O", 0.6106, 0.4124, 0.8065], ["O", 0.2021, 0.5921, 0.7492], ["N", 0.3385, 0.644, 0.9605], ["O", 0.0692, 0.0212, 0.7435], ["O", 0.0586, 0.4064, 0.6903], ["O", 0.2931, 0.1362, 0.9633], ["O", 0.4905, 0.3432, 0.8603], ["Si", 0.1746, 0.6748, 0.6591], ["O", 0.0472, 0.2326, 0.806], ["O", 0.4989, 0.0214, 0.965], ["Ta", 0.4528, 0.4664, 0.7151], ["Ta", 0.3782, 0.5146, 0.9406], ["N", 0.5647, 0.5819, 0.7526], ["O", 0.9752, 0.4806, 0.9641], ["O", 0.6978, 0.2104, 0.6948], ["Si", 0.1533, 0.1584, 0.9486], ["Si", 0.1244, 0.3032, 0.6803], ["N", 0.9196, 0.2692, 0.8612], ["O", 0.2573, 0.946, 0.7642], ["O", 0.5263, 0.5079, 0.6441]]}, "structure_after_r2scan": {"lattice_angstrom": [[9.228, 5.328, 0.0], [-9.228, 5.328, 0.0], [0.0, 0.0, 44.991]], "sites_fractional": [["Si", 0.0051, 0.5013, 0.6069], ["Si", 0.1686, 0.8304, 0.6084], ["Si", 0.0012, 0.995, 0.6084], ["Si", 0.1659, 0.3275, 0.6094], ["Si", 0.3345, 0.6646, 0.6089], ["Si", 0.3387, 0.1663, 0.6108], ["Si", 0.5092, 0.5001, 0.6105], ["Si", 0.6772, 0.8404, 0.6107], ["Si", 0.5018, 0.9986, 0.6081], ["Si", 0.6666, 0.3325, 0.6094], ["Si", 0.8342, 0.6643, 0.609], ["Si", 0.8369, 0.1744, 0.6088], ["C", 0.1706, 0.6666, 0.5936], ["C", 0.3342, 0.9978, 0.5954], ["C", 0.1694, 0.1632, 0.5961], ["C", 0.3371, 0.4974, 0.5974], ["C", 0.5045, 0.8319, 0.5966], ["C", 0.5019, 0.3331, 0.595], ["C", 0.6706, 0.6708, 0.5957], ["C", 0.8384, 0.0057, 0.5954], ["C", 0.6669, 0.1665, 0.5949], ["C", 0.8354, 0.4983, 0.5951], ["C", 0.0017, 0.8294, 0.595], ["C", 0.0049, 0.3353, 0.5943], ["Si", 0.1673, 0.6667, 0.5524], ["Si", 0.3333, 0.9998, 0.5534], ["Si", 0.1674, 0.1659, 0.5537], ["Si", 0.3342, 0.4993, 0.554], ["Si", 0.5011, 0.8328, 0.5537], ["Si", 0.5002, 0.3331, 0.5534], ["Si", 0.6671, 0.6676, 0.5536], ["Si", 0.8341, 0.0012, 0.5534], ["Si", 0.6665, 0.167, 0.5531], ["Si", 0.8332, 0.4994, 0.5531], ["Si", 0.0001, 0.8322, 0.5531], ["Si", 0.0008, 0.3334, 0.5528], ["C", 0.1667, 0.5, 0.5393], ["C", 0.3333, 0.8333, 0.5393], ["C", 0.1667, 1.0, 0.5393], ["C", 0.3333, 0.3333, 0.5393], ["C", 0.5, 0.6667, 0.5393], ["C", 0.5, 0.1667, 0.5393], ["C", 0.6667, 0.5, 0.5393], ["C", 0.8333, 0.8333, 0.5393], ["C", 0.6667, 1.0, 0.5393], ["C", 0.8333, 0.3333, 0.5393], ["C", 0.0, 0.6667, 0.5393], ["C", 0.0, 0.1667, 0.5393], ["Si", 0.1667, 0.5, 0.4972], ["Si", 0.3333, 0.8333, 0.4972], ["Si", 0.1667, 1.0, 0.4972], ["Si", 0.3333, 0.3333, 0.4972], ["Si", 0.5, 0.6667, 0.4972], ["Si", 0.5, 0.1667, 0.4972], ["Si", 0.6667, 0.5, 0.4972], ["Si", 0.8333, 0.8333, 0.4972], ["Si", 0.6667, 1.0, 0.4972], ["Si", 0.8333, 0.3333, 0.4972], ["Si", 0.0, 0.6667, 0.4972], ["Si", 0.0, 0.1667, 0.4972], ["C", 0.1667, 0.6667, 0.4832], ["C", 0.3333, 0.0, 0.4832], ["C", 0.1667, 0.1667, 0.4832], ["C", 0.3333, 0.5, 0.4832], ["C", 0.5, 0.8333, 0.4832], ["C", 0.5, 0.3333, 0.4832], ["C", 0.6667, 0.6667, 0.4832], ["C", 0.8333, 0.0, 0.4832], ["C", 0.6667, 0.1667, 0.4832], ["C", 0.8333, 0.5, 0.4832], ["C", 0.0, 0.8333, 0.4832], ["C", 0.0, 0.3333, 0.4832], ["Si", 0.1667, 0.6667, 0.4412], ["Si", 0.3333, 0.0, 0.4412], ["Si", 0.1667, 0.1667, 0.4412], ["Si", 0.3333, 0.5, 0.4412], ["Si", 0.5, 0.8333, 0.4412], ["Si", 0.5, 0.3333, 0.4412], ["Si", 0.6667, 0.6667, 0.4412], ["Si", 0.8333, 0.0, 0.4412], ["Si", 0.6667, 0.1667, 0.4412], ["Si", 0.8333, 0.5, 0.4412], ["Si", 0.0, 0.8333, 0.4412], ["Si", 0.0, 0.3333, 0.4412], ["C", 1.0, 0.5, 0.4273], ["C", 0.1667, 0.8333, 0.4273], ["C", 0.0, 0.0, 0.4273], ["C", 0.1667, 0.3333, 0.4273], ["C", 0.3333, 0.6667, 0.4273], ["C", 0.3333, 0.1667, 0.4273], ["C", 0.5, 0.5, 0.4273], ["C", 0.6667, 0.8333, 0.4273], ["C", 0.5, 1.0, 0.4273], ["C", 0.6667, 0.3333, 0.4273], ["C", 0.8333, 0.6667, 0.4273], ["C", 0.8333, 0.1667, 0.4273], ["Si", 1.0, 0.5, 0.3852], ["Si", 0.1667, 0.8333, 0.3852], ["Si", 0.0, 0.0, 0.3852], ["Si", 0.1667, 0.3333, 0.3852], ["Si", 0.3333, 0.6667, 0.3852], ["Si", 0.3333, 0.1667, 0.3852], ["Si", 0.5, 0.5, 0.3852], ["Si", 0.6667, 0.8333, 0.3852], ["Si", 0.5, 1.0, 0.3852], ["Si", 0.6667, 0.3333, 0.3852], ["Si", 0.8333, 0.6667, 0.3852], ["Si", 0.8333, 0.1667, 0.3852], ["C", 0.1667, 0.6667, 0.3712], ["C", 0.3333, 0.0, 0.3712], ["C", 0.1667, 0.1667, 0.3712], ["C", 0.3333, 0.5, 0.3712], ["C", 0.5, 0.8333, 0.3712], ["C", 0.5, 0.3333, 0.3712], ["C", 0.6667, 0.6667, 0.3712], ["C", 0.8333, 0.0, 0.3712], ["C", 0.6667, 0.1667, 0.3712], ["C", 0.8333, 0.5, 0.3712], ["C", 0.0, 0.8333, 0.3712], ["C", 0.0, 0.3333, 0.3712], ["H", 0.1667, 0.6667, 0.3474], ["H", 0.3333, 0.0, 0.3474], ["H", 0.1667, 0.1667, 0.3474], ["H", 0.3333, 0.5, 0.3474], ["H", 0.5, 0.8333, 0.3474], ["H", 0.5, 0.3333, 0.3474], ["H", 0.6667, 0.6667, 0.3474], ["H", 0.8333, 0.0, 0.3474], ["H", 0.6667, 0.1667, 0.3474], ["H", 0.8333, 0.5, 0.3474], ["H", 0.0, 0.8333, 0.3474], ["H", 0.0, 0.3333, 0.3474], ["Si", 0.9968, 0.4974, 0.9999], ["Si", 0.1681, 0.8324, 0.9993], ["Si", 0.9977, 0.9996, 0.0007], ["Si", 0.1696, 0.3324, 0.9986], ["Si", 0.3326, 0.6616, 0.9976], ["Si", 0.3259, 0.16, 0.0007], ["Si", 0.4976, 0.4966, 0.0025], ["Si", 0.6648, 0.8353, 0.0001], ["Si", 0.498, 0.0025, 0.0014], ["Si", 0.6635, 0.3337, 0.0015], ["Si", 0.829, 0.6676, 0.9985], ["Si", 0.8298, 0.1659, 0.9995], ["C", 0.1654, 0.6642, 0.0124], ["C", 0.3312, 0.9986, 0.0146], ["C", 0.1639, 0.165, 0.0147], ["C", 0.3314, 0.4979, 0.0147], ["C", 0.4975, 0.8334, 0.0129], ["C", 0.4951, 0.3276, 0.0143], ["C", 0.6638, 0.6678, 0.014], ["C", 0.8314, 0.9998, 0.0137], ["C", 0.6655, 0.1676, 0.0147], ["C", 0.8315, 0.5014, 0.0137], ["C", 0.9998, 0.8326, 0.0128], ["C", 0.0001, 0.3315, 0.0128], ["Si", 0.1665, 0.666, 0.0552], ["Si", 0.3328, 0.9998, 0.0563], ["Si", 0.1663, 0.1667, 0.0562], ["Si", 0.3323, 0.4995, 0.056], ["Si", 0.4992, 0.8326, 0.0555], ["Si", 0.4986, 0.3315, 0.0563], ["Si", 0.6662, 0.6674, 0.0559], ["Si", 0.833, 0.0002, 0.0559], ["Si", 0.6667, 0.1669, 0.0563], ["Si", 0.8333, 0.5008, 0.0557], ["Si", 0.0001, 0.8329, 0.0554], ["Si", 0.0004, 0.3328, 0.0553], ["C", 0.1667, 0.5, 0.0698], ["C", 0.3333, 0.8333, 0.0698], ["C", 0.1667, 1.0, 0.0698], ["C", 0.3333, 0.3333, 0.0698], ["C", 0.5, 0.6667, 0.0698], ["C", 0.5, 0.1667, 0.0698], ["C", 0.6667, 0.5, 0.0698], ["C", 0.8333, 0.8333, 0.0698], ["C", 0.6667, 1.0, 0.0698], ["C", 0.8333, 0.3333, 0.0698], ["C", 0.0, 0.6667, 0.0698], ["C", 0.0, 0.1667, 0.0698], ["Si", 0.1667, 0.5, 0.1119], ["Si", 0.3333, 0.8333, 0.1119], ["Si", 0.1667, 1.0, 0.1119], ["Si", 0.3333, 0.3333, 0.1119], ["Si", 0.5, 0.6667, 0.1119], ["Si", 0.5, 0.1667, 0.1119], ["Si", 0.6667, 0.5, 0.1119], ["Si", 0.8333, 0.8333, 0.1119], ["Si", 0.6667, 1.0, 0.1119], ["Si", 0.8333, 0.3333, 0.1119], ["Si", 0.0, 0.6667, 0.1119], ["Si", 0.0, 0.1667, 0.1119], ["C", 0.1667, 0.6667, 0.1259], ["C", 0.3333, 0.0, 0.1259], ["C", 0.1667, 0.1667, 0.1259], ["C", 0.3333, 0.5, 0.1259], ["C", 0.5, 0.8333, 0.1259], ["C", 0.5, 0.3333, 0.1259], ["C", 0.6667, 0.6667, 0.1259], ["C", 0.8333, 0.0, 0.1259], ["C", 0.6667, 0.1667, 0.1259], ["C", 0.8333, 0.5, 0.1259], ["C", 0.0, 0.8333, 0.1259], ["C", 0.0, 0.3333, 0.1259], ["Si", 0.1667, 0.6667, 0.1679], ["Si", 0.3333, 0.0, 0.1679], ["Si", 0.1667, 0.1667, 0.1679], ["Si", 0.3333, 0.5, 0.1679], ["Si", 0.5, 0.8333, 0.1679], ["Si", 0.5, 0.3333, 0.1679], ["Si", 0.6667, 0.6667, 0.1679], ["Si", 0.8333, 0.0, 0.1679], ["Si", 0.6667, 0.1667, 0.1679], ["Si", 0.8333, 0.5, 0.1679], ["Si", 0.0, 0.8333, 0.1679], ["Si", 0.0, 0.3333, 0.1679], ["C", 1.0, 0.5, 0.1818], ["C", 0.1667, 0.8333, 0.1818], ["C", 0.0, 0.0, 0.1818], ["C", 0.1667, 0.3333, 0.1818], ["C", 0.3333, 0.6667, 0.1818], ["C", 0.3333, 0.1667, 0.1818], ["C", 0.5, 0.5, 0.1818], ["C", 0.6667, 0.8333, 0.1818], ["C", 0.5, 1.0, 0.1818], ["C", 0.6667, 0.3333, 0.1818], ["C", 0.8333, 0.6667, 0.1818], ["C", 0.8333, 0.1667, 0.1818], ["Si", 1.0, 0.5, 0.2239], ["Si", 0.1667, 0.8333, 0.2239], ["Si", 0.0, 0.0, 0.2239], ["Si", 0.1667, 0.3333, 0.2239], ["Si", 0.3333, 0.6667, 0.2239], ["Si", 0.3333, 0.1667, 0.2239], ["Si", 0.5, 0.5, 0.2239], ["Si", 0.6667, 0.8333, 0.2239], ["Si", 0.5, 1.0, 0.2239], ["Si", 0.6667, 0.3333, 0.2239], ["Si", 0.8333, 0.6667, 0.2239], ["Si", 0.8333, 0.1667, 0.2239], ["C", 0.1667, 0.6667, 0.2379], ["C", 0.3333, 0.0, 0.2379], ["C", 0.1667, 0.1667, 0.2379], ["C", 0.3333, 0.5, 0.2379], ["C", 0.5, 0.8333, 0.2379], ["C", 0.5, 0.3333, 0.2379], ["C", 0.6667, 0.6667, 0.2379], ["C", 0.8333, 0.0, 0.2379], ["C", 0.6667, 0.1667, 0.2379], ["C", 0.8333, 0.5, 0.2379], ["C", 0.0, 0.8333, 0.2379], ["C", 0.0, 0.3333, 0.2379], ["H", 0.1667, 0.6667, 0.2617], ["H", 0.3333, 0.0, 0.2617], ["H", 0.1667, 0.1667, 0.2617], ["H", 0.3333, 0.5, 0.2617], ["H", 0.5, 0.8333, 0.2617], ["H", 0.5, 0.3333, 0.2617], ["H", 0.6667, 0.6667, 0.2617], ["H", 0.8333, 0.0, 0.2617], ["H", 0.6667, 0.1667, 0.2617], ["H", 0.8333, 0.5, 0.2617], ["H", 0.0, 0.8333, 0.2617], ["H", 0.0, 0.3333, 0.2617], ["O", 0.1738, 0.6635, 0.6942], ["Ta", 0.7987, 0.028, 0.8638], ["Ta", 0.3141, 0.2312, 0.8853], ["O", 0.6666, 0.3386, 0.9643], ["Ta", 0.1174, 0.6428, 0.8286], ["O", 0.7082, 0.8683, 0.6473], ["O", 0.2859, 0.4094, 0.7824], ["O", 0.0168, 0.7419, 0.847], ["N", 0.8167, 0.8246, 0.6989], ["Ta", 0.8112, 0.3349, 0.9418], ["N", 0.2091, 0.0518, 0.8585], ["O", 0.572, 0.6413, 0.9205], ["N", 0.6707, 0.3401, 0.649], ["O", 0.755, 0.3773, 0.849], ["O", 0.1881, 0.2803, 0.8515], ["Ta", 0.7251, 0.6869, 0.7292], ["O", 0.0301, 0.928, 0.7988], ["Ta", 0.8462, 0.3397, 0.6763], ["O", 0.9308, 0.9697, 0.8554], ["O", 0.8767, 0.2336, 0.7692], ["O", 0.3949, 0.0303, 0.7064], ["Ta", 0.088, 0.3605, 0.7731], ["O", 0.8636, 0.4271, 0.904], ["Ta", 0.0593, 0.827, 0.7691], ["O", 0.3092, 0.1916, 0.8007], ["O", 0.8425, 0.2095, 0.6441], ["O", 0.6763, 0.8607, 0.9625], ["O", 0.51, 0.0036, 0.6451], ["O", 0.3562, 0.5619, 0.7063], ["Si", 0.8567, 0.9306, 0.6678], ["O", 0.0434, 0.5261, 0.8638], ["Ta", 0.0494, 0.8715, 0.8767], ["O", 0.8211, 0.6474, 0.6454], ["O", 0.5296, 0.1314, 0.8306], ["O", 0.0638, 0.6749, 0.7897], ["O", 0.5185, 0.9058, 0.7882], ["Si", 0.5894, 0.3054, 0.8366], ["O", 0.0058, 0.0189, 0.9638], ["O", 0.1484, 0.3074, 0.6453], ["N", 0.3087, 0.7871, 0.8343], ["O", 0.8839, 0.7874, 0.901], ["Ta", 0.6464, 0.0067, 0.9341], ["Si", 0.0614, 0.3093, 0.8372], ["N", 0.7883, 0.9226, 0.7537], ["Ta", 0.3266, 0.9636, 0.9323], ["O", 0.59, 0.9114, 0.8627], ["Ta", 0.9631, 0.0258, 0.7283], ["Ta", 0.7583, 0.7682, 0.9332], ["O", 0.4944, 0.4774, 0.9666], ["O", 0.3709, 0.7737, 0.7346], ["O", 0.327, 0.3968, 0.903], ["O", 0.6151, 0.0902, 0.7502], ["Ta", 0.4988, 0.138, 0.6695], ["O", 0.409, 0.2785, 0.7427], ["Ta", 0.4473, 0.3846, 0.7777], ["Si", 0.8842, 0.3895, 0.8703], ["N", 0.1929, 0.3216, 0.9603], ["Ta", 0.4206, 0.9634, 0.7422], ["N", 0.0916, 0.4477, 0.8136], ["Si", 0.2543, 0.6193, 0.7192], ["Si", 0.6945, 0.5072, 0.6642], ["O", 0.1652, 0.8053, 0.6451], ["Ta", 0.499, 0.9397, 0.8289], ["O", 0.3957, 0.1421, 0.9102], ["O", 0.6849, 0.168, 0.9125], ["O", 0.0228, 0.5186, 0.6444], ["O", 0.1944, 0.846, 0.9632], ["N", 0.6202, 0.5204, 0.6984], ["O", 0.8422, 0.5036, 0.6894], ["O", 0.178, 0.8587, 0.9038], ["N", 0.8107, 0.6814, 0.9615], ["N", 0.3645, 0.1607, 0.6482], ["Ta", 0.1464, 0.1032, 0.8225], ["O", 0.9855, 0.9644, 0.6441], ["O", 0.1405, 0.1164, 0.9137], ["O", 0.7673, 0.9644, 0.9069], ["O", 0.0811, 0.2026, 0.7483], ["O", 0.7432, 0.0271, 0.8195], ["O", 0.3094, 0.6629, 0.6452], ["O", 0.2445, 0.2872, 0.6961], ["O", 0.872, 0.6862, 0.7516], ["Ta", 0.7314, 0.0399, 0.776], ["N", 0.9553, 0.0924, 0.688], ["N", 0.8048, 0.1644, 0.961], ["O", 0.4501, 0.9004, 0.9172], ["O", 0.5881, 0.3889, 0.8061], ["O", 0.1454, 0.5144, 0.7454], ["N", 0.3395, 0.6391, 0.9603], ["O", 0.079, 0.9422, 0.7337], ["O", 0.0312, 0.3631, 0.6918], ["O", 0.292, 0.131, 0.9633], ["O", 0.4852, 0.3201, 0.8608], ["Si", 0.1679, 0.6651, 0.6584], ["O", 0.0292, 0.1901, 0.8094], ["O", 0.4979, 0.0158, 0.9646], ["Ta", 0.4259, 0.4302, 0.7138], ["Ta", 0.3779, 0.5102, 0.9404], ["N", 0.5342, 0.5552, 0.7511], ["O", 0.973, 0.4748, 0.9635], ["O", 0.6848, 0.1982, 0.6954], ["Si", 0.154, 0.1537, 0.9488], ["Si", 0.0978, 0.264, 0.6793], ["N", 0.913, 0.2438, 0.8622], ["O", 0.2704, 0.9362, 0.7677], ["O", 0.5432, 0.5009, 0.6459]]}, "definitions": "The barrier for holes is the channel's valence edge less the insulator's, and that for electrons is the insulator's conduction edge less the channel's. By our own rule, the glass's valence edge passes over one filled level for every 20 anions, which in oxides usually puts it 0.2 to 0.7 eV under the highest, and with nitrogen can put it further. Its conduction edge passes over up to as many empty levels that are spread over fewer than ten atoms.", "run_times": ["r²SCAN and HSE06 on the channel's crystal (8 atoms): 8 s on 16 vCPUs (Intel Xeon).", "melt, quench and vibrations of the glass with PET-MAD, 6 runs (104 atoms): 2,052 to 2,814 s each on 4 vCPUs (AMD EPYC).", "r²SCAN relaxation of the glass in the DFT code, 6 runs (104 atoms): 312 to 762 s each on 16 vCPUs (Intel Xeon).", "levels of the glass in the DFT code, once with HSE06 and twice with dielectric-dependent PBE0, 6 runs (104 atoms): 174 to 1,198 s each on 16 vCPUs (AMD EPYC, Intel Xeon).", "melt and quench of the insulator on the channel with PET-MAD, 10 runs (273 atoms): 737 to 3,133 s each on 16 vCPUs (AMD EPYC, Intel Xeon).", "r²SCAN relaxation of the stack in the DFT code, 10 runs (369 atoms): 167 to 811 s each on 16 vCPUs (Intel Xeon)."]}